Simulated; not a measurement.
{"formula": "K4LaCe3S8", "space_group": "R-3m", "property": "electric field gradients and quadrupole couplings", "method": {"name": "r²SCAN+rVV10", "program": "dft", "known_error": "In our tests on 74 crystals, none a known magnet or with a U, 83 quadrupole couplings lay typically 10% from the measured ones, but small ones can be far off, and in four salts with nearly degenerate d orbitals Fe's Mössbauer splittings were mostly 1.6 to 3 times too large."}, "notes": ["The gradients are for atoms at rest. Vzz is the tensor's principal value of largest size. A coupling is the size of eQVzz/h, for the isotope's tabulated quadrupole moment Q (Stone, IAEA, INDC(NDS)-0833, 2021). A site's number counts its element's sites in the structure's order.", "Spin–orbit coupling is left out, which can move the gradients at and beside Ce. In our tests it moved some heavy elements' by next to nothing, and Bi's in Bi₂Se₃ by over half.", "The gradients are those of the magnetic state, whose order, uneven filling of the orbitals or slight distortion can give a site a gradient or an asymmetry that the structure's symmetry forbids. Where it makes a site's atoms differ, the largest is given. An NQR line leaves out the hyperfine field of that order, which would split it.", "The remaining notes are on the crystal's structure and ground state.", "r²SCAN leaves the 4f electron of trivalent Ce at the Fermi level, which can make an insulator a metal. A partly filled 4f shell has several states in r²SCAN, and a calculation can end in one that is up to 0.1 eV per atom above the lowest.", "r²SCAN+rVV10 can choose the wrong magnetic order, or give one to a crystal that really has none."], "caution": "Some of these results are doubtful; see the notes after them.", "structure": {"cell": {"a": 8.465, "c": 21.76}, "sites": [["K", "3a", 0, 0, 0], ["K", "9e", 0.5, 0, 0], ["La", "3b", 0, 0, 0.5], ["Ce", "9d", 0.5, 0, 0.5], ["S", "6c", 0, 0, 0.2366], ["S", "18h", 0.1654, 0.8346, 0.0964]], "relaxed_in": "r²SCAN+rVV10", "starting_structure": "a calculated one from the Alexandria database"}, "values": {"sites": {"K1": {"Vzz_1e21_V_per_m2": -1.27, "asymmetry": 0.0, "isotope": "39K", "quadrupole_coupling_size_MHz": 1.85, "highest_NQR_line_MHz": 0.925}, "K2": {"Vzz_1e21_V_per_m2": -1.18, "asymmetry": 0.08, "isotope": "39K", "quadrupole_coupling_size_MHz": 1.72, "highest_NQR_line_MHz": 0.86}, "La": {"Vzz_1e21_V_per_m2": 6.04, "asymmetry": 0.0, "Vzz_axis": "along c", "isotope": "139La", "quadrupole_coupling_size_MHz": 30.1, "highest_NQR_line_MHz": 6.45}, "Ce": {"Vzz_1e21_V_per_m2": null}, "S1": {"Vzz_1e21_V_per_m2": 0.21, "asymmetry": 0.0, "isotope": "33S", "quadrupole_coupling_size_MHz": 0.351, "highest_NQR_line_MHz": 0.175}, "S2": {"Vzz_1e21_V_per_m2": -0.4, "asymmetry": 0.97, "isotope": "33S", "quadrupole_coupling_size_MHz": 0.671, "highest_NQR_line_MHz": 0.385}}}, "ground_state": {"method": "r²SCAN+rVV10", "program": "dft", "energy_above_hull_meV_per_atom": 0, "magnetic_order": "ferromagnetic", "kind_of_order_is_decided_in_this_method": false}, "notes_on_the_results": {"notes": ["In 10²¹ V/m², Vzz comes out as +4.76 (asymmetry 0.02) at Ce. That isn't given as a value, since the f shell may be partly filled, and this calculation can't be relied on for which of its orbitals are filled.", "Where the asymmetry is near 1, Vzz's sign and axis say little.", "The remaining notes are on the crystal's structure and ground state.", "The magnetic order is undecided, since the lowest states are too close to rank with confidence.", "Beside the open 4f shell of trivalent Ce, the gap in r²SCAN+rVV10 usually opens at the 4f levels, and one of this size was typically a third of HSE06's in our tests."]}, "run_times": {"this_property": ["r²SCAN+rVV10 single point with electric field gradients (16 atoms, 108 k-points, spin-polarised): 77 s on 16 vCPUs (Intel Xeon)."]}}